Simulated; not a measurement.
{"formula": "Rb3CrPu2Te6", "space_group": "C2/m", "property": "electric field gradients and quadrupole couplings", "method": {"name": "r²SCAN+rVV10", "program": "dft", "known_error": "In our tests on 74 crystals, none a known magnet or with a U, 83 quadrupole couplings lay typically 10% from the measured ones, but small ones can be far off, and in four salts with nearly degenerate d orbitals Fe's Mössbauer splittings were mostly 1.6 to 3 times too large."}, "notes": ["The gradients are for atoms at rest. Vzz is the tensor's principal value of largest size. A coupling is the size of eQVzz/h, for the isotope's tabulated quadrupole moment Q (Stone, IAEA, INDC(NDS)-0833, 2021). A site's number counts its element's sites in the structure's order.", "Spin–orbit coupling is left out, which can move the gradients at and beside Pu and Te. In our tests it moved some heavy elements' by next to nothing, and Bi's in Bi₂Se₃ by over half.", "The remaining notes are on the crystal's structure and ground state.", "A partly filled 5f shell has several states in r²SCAN, and a calculation can end in one that is up to 0.1 eV per atom above the lowest, with another gap and another ranking of the magnetic orders.", "The ground state's band edges weren't searched for again with spin–orbit coupling, so its gap with that may be too wide. The ground state's two gaps alone don't show whether spin–orbit coupling has inverted the bands.", "With moments on an open 5f shell, the gap in r²SCAN+rVV10 was typically one to two thirds of HSE06's in our tests, both without spin–orbit coupling, which may narrow them.", "With spin–orbit coupling a gap in r²SCAN+rVV10 is usually too narrow, unless the bands are inverted, so it needn't be nearer the real one than the gap without.", "r²SCAN+rVV10 can choose the wrong magnetic order, or give one to a crystal that really has none."], "caution": "Some of these results are doubtful; see the notes after them.", "values": {"sites": {"Rb1": {"Vzz_1e21_V_per_m2": -5.15, "asymmetry": 0.28, "isotope": "87Rb", "quadrupole_coupling_size_MHz": 16.6, "highest_NQR_line_MHz": 8.42}, "Rb2": {"Vzz_1e21_V_per_m2": -4.33, "asymmetry": 0.05, "isotope": "87Rb", "quadrupole_coupling_size_MHz": 14.0, "highest_NQR_line_MHz": 6.99}, "Cr": {"Vzz_1e21_V_per_m2": -0.39, "asymmetry": 0.91, "isotope": "53Cr", "quadrupole_coupling_size_MHz": 1.4, "highest_NQR_line_MHz": 0.792}, "Pu": {"Vzz_1e21_V_per_m2": null}, "Te1": {"Vzz_1e21_V_per_m2": 20.2, "asymmetry": 0.06}, "Te2": {"Vzz_1e21_V_per_m2": 19.0, "asymmetry": 0.04}}}, "structure": {"cell": {"a": 7.735, "b": 13.403, "c": 8.732, "beta": 107.23}, "sites": [["Rb", "2a", 0, 0, 0], ["Rb", "4g", 0, 0.3241, 0], ["Cr", "2d", 0, 0.5, 0.5], ["Pu", "4h", 0, 0.1654, 0.5], ["Te", "4i", 0.2608, 0, 0.6971], ["Te", "8j", 0.2169, 0.3471, 0.6923]], "relaxed_in": "r²SCAN+rVV10", "starting_structure": "a calculated one from the Alexandria database"}, "ground_state": {"method": "r²SCAN+rVV10", "program": "dft", "energy_above_hull_meV_per_atom": 38, "magnetic_order": "antiferromagnetic"}, "notes_on_the_results": {"notes": ["In 10²¹ V/m², Vzz comes out as +11.7 (asymmetry 0.18) at Pu. That isn't given as a value, since the f shell may be partly filled, and this calculation can't be relied on for which of its orbitals are filled.", "The gradients are those of the magnetic state, whose order, uneven filling of the orbitals or slight distortion can give a site a gradient or an asymmetry that the structure's symmetry forbids. Where it makes a site's atoms differ, the largest is given. Vzz runs from −5.15 to −4.77 at Rb1 and from +19.1 to +20.2 at Te1. An NQR line leaves out the hyperfine field of that order, which would split it.", "Where the asymmetry is near 1, Vzz's sign and axis say little.", "The remaining notes are on the crystal's structure and ground state.", "The ground state's moments on plutonium are the spins alone, without the orbital moments that spin–orbit coupling brings. The real moments on plutonium, and their order, may be quite different, or they may vanish.", "In its magnetic order, a distortion shifts atoms by up to 0.02 Å, which is averaged out in the structure that is given."]}, "run_times": {"this_property": ["r²SCAN+rVV10 single point with electric field gradients (48 atoms, 30 k-points, spin-polarised): 12 min on 16 vCPUs (Intel Xeon)."]}}